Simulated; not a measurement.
{"formula": "Ba3Ni2P4", "space_group": "C2/m", "property": "Bader charges", "method": {"name": "r²SCAN, with Bader's analysis of the density", "program": "our DFT code", "known_error": "In our tests on over 100 crystals, our DFT code's and VASP's mean charges of an element differed by 0.01 e in the median, and by about 0.3 e at most, in perchlorates, where our DFT code's match a calculation with all the electrons."}, "notes": ["A Bader charge is not an oxidation state: in a salt it's usually smaller, and in an alloy it also counts how the atoms share the space.", "Our own script averages the atoms' charges, and gives any maximum of the density on a bond between two like atoms of a non-metal or metalloid to those atoms.", "Electrons between the atoms, as in an electride, count as an atom's unless the density has a maximum there."], "structure": {"cell": {"a": 16.455, "b": 4.126, "c": 7.036, "beta": 115.52}, "sites": [["Ba", "2a", 0, 0, 0], ["Ba", "4i", 0.1492, 0, 0.5754], ["Ni", "4i", 0.3325, 0, 0.0452], ["P", "4i", 0.2061, 0, 0.1051], ["P", "4i", 0.4753, 0, 0.3259]], "relaxed_in": "r²SCAN", "starting_structure": "a calculated one from the Alexandria database"}, "values": {"mean_charges_e": {"Ba": 1.27, "Ni": 0.02, "P": -0.96}, "mean_basin_volumes_Å3": {"Ba": 27.2, "Ni": 14.9, "P": 26.0}}, "ground_state": {"method": "r²SCAN", "program": "our DFT code", "energy_above_hull_meV_per_atom": 108, "magnetic_order": "none"}, "run_times": {"this_property": ["Our DFT code, r²SCAN single point with Bader charges (9 atoms, 432 k-points): 10 s on 16 vCPUs (AMD EPYC)."]}}